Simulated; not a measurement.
{"formula": "Ca2Ni3IrGa4", "space_group": "P-4m2", "property": "electric field gradients and quadrupole couplings", "method": {"name": "r²SCAN", "program": "our DFT code", "known_error": "These runs use's own PAW data, which differ from the ground state's."}, "notes": ["The gradients are for atoms at rest. Vzz is the tensor's principal value of largest size. A coupling is the size of eQVzz/h, for the isotope's tabulated quadrupole moment Q (Stone, IAEA, INDC(NDS)-0833, 2021). A site's number counts its element's sites in the structure's order.", "Spin–orbit coupling is left out, which can move the gradients at and beside Ir. In our tests it moved some heavy elements' by next to nothing, and Bi's in Bi₂Se₃ by over half."], "values": {"sites": {"Ca": {"Vzz_1e21_V_per_m2": -0.42, "asymmetry": 0.09, "isotope": "43Ca", "quadrupole_coupling_size_MHz": 0.418, "highest_NQR_line_MHz": 0.089}, "Ni1": {"Vzz_1e21_V_per_m2": 0.51, "asymmetry": 0.0, "isotope": "61Ni", "quadrupole_coupling_size_MHz": 2.01, "highest_NQR_line_MHz": 1.0}, "Ni2": {"Vzz_1e21_V_per_m2": 0.25, "asymmetry": 0.34, "isotope": "61Ni", "quadrupole_coupling_size_MHz": 0.978, "highest_NQR_line_MHz": 0.498}, "Ir": {"Vzz_1e21_V_per_m2": 15.6, "asymmetry": 0.0, "Vzz_axis": "along c", "isotope": "191Ir", "quadrupole_coupling_size_MHz": 307, "highest_NQR_line_MHz": 154}, "Ga1": {"Vzz_1e21_V_per_m2": -1.03, "asymmetry": 0.0, "isotope": "69Ga", "quadrupole_coupling_size_MHz": 4.25, "highest_NQR_line_MHz": 2.13}, "Ga2": {"Vzz_1e21_V_per_m2": -0.14, "asymmetry": 0.0, "isotope": "69Ga", "quadrupole_coupling_size_MHz": 0.582, "highest_NQR_line_MHz": 0.291}, "Ga3": {"Vzz_1e21_V_per_m2": 5.17, "asymmetry": 0.21, "isotope": "69Ga", "quadrupole_coupling_size_MHz": 21.4, "highest_NQR_line_MHz": 10.8}}}, "structure": {"cell": {"a": 4.127, "c": 9.839}, "sites": [["Ca", "2g", 0, 0.5, 0.2472], ["Ni", "1a", 0, 0, 0], ["Ni", "2g", 0, 0.5, 0.6251], ["Ir", "1b", 0.5, 0.5, 0], ["Ga", "1c", 0.5, 0.5, 0.5], ["Ga", "1d", 0, 0, 0.5], ["Ga", "2g", 0, 0.5, 0.8666]], "relaxed_in": "r²SCAN", "starting_structure": "a calculated one from the Alexandria database"}, "ground_state": {"method": "r²SCAN", "program": "our DFT code", "energy_above_hull_meV_per_atom": 42, "magnetic_order": "none"}, "notes_on_the_results": {"notes": ["By Löwdin's projections in our DFT code, Ir's d orbitals hold 8.17 electrons, and dxy + dx²−y² − (dxz + dyz)/2 − dz² is −0.12, with z along the axis of Vzz. These counts move charge from anions to cations, so they compare only between sites with like neighbours, and to about 0.03 electron. A positive imbalance makes Vzz more positive, but uneven p orbitals, which aren't counted, often outweigh it.", "The gradient at Ir is less sure than the known error says.", "The gradient at Ni1 and Ni2 is less sure than the known error says. In our repeats of gradients over 0.3 × 10²¹ V/m² that passed our other checks, our DFT code's and VASP's sizes differed by over a quarter at 17 of 48 sites of Ni, against 4% of the sites of most other elements.", "At Ca, Ni1, Ni2, Ga1, Ga2 and Ga3, a coarser mesh of k-points may change the gradient by up to a quarter, or by 0.04 × 10²¹ V/m² where it is small."]}, "run_times": {"this_property": ["Our DFT code, r²SCAN single point with electric field gradients (10 atoms, 2,352 k-points): 2.6 min on 4 vCPUs (Intel Xeon).", "Our DFT code, r²SCAN single point with electric field gradients on a coarser k-mesh as a check (10 atoms, 1,152 k-points): 33 s on 4 vCPUs (Intel Xeon).", "Our DFT code, r²SCAN single point (10 atoms, 576 k-points): 48 s on 4 vCPUs (AMD EPYC).", "Together these used 16 vCPU-minutes."]}}